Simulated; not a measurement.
{"formula": "C6H4CsNO3", "space_group": "P2_1/c", "property": "point defect", "of": {"defect": "F on O's site", "site": ["O", "4e", 0.1438, 0.4945, 0.1576]}, "method": {"name": "HSE06 supercell at one k-point, with the atoms held where r²SCAN+rVV10 left them after a search in PBEsol, and corrected for its size", "program": "VASP 6.6.1, with our DFT code for the band gap and the permittivities, and pydefect 0.10.1 for the correction"}, "notes": ["Only the nearest neighbours are listed, so longer bonds may be left out.", "The remaining notes are on the crystal's structure and ground state.", "The gap in r²SCAN+rVV10 is typically 20 to 30% too narrow, by our tests."], "caution": "Some of these results are doubtful; see the notes after them.", "values": {"host_band_gap_eV": 3.77, "stable_charges": [1, 0], "transition_levels": [{"charges": "+1/0", "above_valence_band_eV": 2.03, "below_conduction_band_eV": 1.74}]}, "structure": {"cell": {"a": 8.124, "b": 7.637, "c": 11.691, "beta": 91.81}, "sites": [["Cs", "4e", 0.0095, 0.1448, 0.1293], ["C", "4e", 0.2112, 0.6348, 0.1298], ["C", "4e", 0.2638, 0.1539, 0.3862], ["C", "4e", 0.337, 0.0095, 0.3405], ["C", "4e", 0.3615, 0.2038, 0.93], ["C", "4e", 0.397, 0.6327, 0.1226], ["C", "4e", 0.4906, 0.0041, 0.6632], ["O", "4e", 0.1438, 0.4945, 0.1576], ["O", "4e", 0.1415, 0.7204, 0.6112], ["O", "4e", 0.3035, 0.0677, 0.9731], ["N", "4e", 0.4704, 0.7235, 0.5788], ["H", "4e", 0.131, 0.1659, 0.3904], ["H", "4e", 0.2613, 0.5952, 0.8044], ["H", "4e", 0.3979, 0.6213, 0.5483], ["H", "4e", 0.4294, 0.1172, 0.6975]], "relaxed_in": "r²SCAN+rVV10", "starting_structure": "a measured one from the Crystallography Open Database"}, "ground_state": {"method": "r²SCAN+rVV10", "program": "our DFT code", "energy_above_hull_meV_per_atom": 153, "magnetic_order": "none"}, "notes_on_the_results": {"notes": ["Charges from +1 to −1 were calculated, in a supercell of 120 atoms whose images lie 11.1 Å apart. There, at one mean-value k-point, away from Γ, VASP relaxed twelve defect structures with PBEsol, and then, with r²SCAN+rVV10, the best at each charge that the defect held. A relaxation stops, often at its first step in the second functional, once it is predicted to gain under 4 meV more in the first or 8 meV in the second, and that gain is counted. One that runs out of steps may have up to 50 meV left. The size correction (after Kumagai and Oba) uses a static permittivity of 4.3 to 4.7 by axis. Of three sites it is on the one that is lowest at a charge of +1, by 0.06 and 0.30 eV in PBEsol. Its other charges were started only there, and on another site its levels may differ.", "VASP then ran HSE06 on two of the defect's structures and on the perfect cell, with the atoms held. Those are the states that were stable in r²SCAN or might become so, and the hybrid hasn't tested any other charge. The valence-band top is the perfect cell's highest level, moved by r²SCAN's step from its k-point to the true top, and the gap of 3.8 eV is HSE06's by our DFT code.", "As the Fermi level rises through the gap, the defect's charge goes from +1 to 0. (+1/0) lies 2.03 eV above the valence-band top and 1.74 eV below the conduction-band bottom. No negative state was found to be stable in the gap.", "Counting from the valence-band top, the study from r²SCAN+rVV10's energies, in the same gap, has (+1/0) at 1.92 eV.", "At a charge of +1, it has 1 C at 1.38 Å, where O had 1 C at 1.25 Å. At a charge of 0, with one unpaired electron and 87% of the atoms' spin on three C, one O and one N, it has 1 C at 1.43 Å, where O had 1 C at 1.25 Å.", "At a charge of −1 the extra electrons spread widely from each of the search's usual starting structures that settled in PBEsol, whose conduction band lies too low. So three distorted starting structures were relaxed again at a k-point where that band lies 0.06 eV higher. None gave a settled structure with those electrons localised in the gap. A DX centre isn't ruled out.", "HSE06 often makes so wide a gap too narrow, by a few tenths of an eV or, in the widest, by over 2 eV, so levels may lie further from one edge or both than is given, and one just inside the true gap may be missed.", "The remaining notes are on the crystal's structure and ground state.", "Its volume ends 5% smaller than in the measured structure from which it began."], "on_the_method": {"known_error": "Twenty donors' levels were 0.13 eV from measured ones on average, but the eight deeper than 0.1 eV were 0.3 off and the worst 1.2."}}, "run_times": {"this_property": ["Our DFT code, r²SCAN single point, 2 runs (60 atoms): 10 s (18 k-points) and 18 s (60 k-points) on 16 vCPUs (AMD EPYC).", "Our DFT code, r²SCAN single point with band energies, 4 runs (60 atoms): from 11 s (24 k-points, bands at 4 k-points) to 26 s (18 k-points, bands at 48 k-points) on 16 vCPUs (AMD EPYC), summing to 69 s.", "Our DFT code, HSE06 single point with band energies (60 atoms, 18 k-points, bands at 4 k-points): 5.3 min on 32 vCPUs (AMD EPYC).", "Our DFT code, r²SCAN DFPT Γ-point phonons, permittivity and Born charges with their ground state (60 atoms, 18 k-points, further k-points of its own for the field's response): 2.7 min on 16 vCPUs (AMD EPYC).", "pydefect, finite-size charge corrections, 12 runs: 3 to 4 s each on 4 vCPUs (AMD EPYC), summing to 38 s.", "Its runs, timed or not, include those on the perfect crystal, and the semilocal search for the defect's structures."]}}